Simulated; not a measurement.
{"formula": "NiGa2Al6", "space_group": "P-62m", "property": "electric field gradients and quadrupole couplings", "method": {"name": "r²SCAN", "program": "our DFT code", "known_error": "In our tests on 74 crystals, 83 quadrupole couplings of various elements lay typically 10% from the measured ones, and within 25% four times in five, though small ones can be far off."}, "notes": ["The gradients are for atoms at rest. Vzz is the tensor's principal value of largest size. A coupling is the size of eQVzz/h, for the isotope's tabulated quadrupole moment Q (Stone, IAEA, INDC(NDS)-0833, 2021). A site's number counts its element's sites in the structure's order.", "The gradient at Ni is less sure than the known error says. In our repeats of gradients over 0.3 × 10²¹ V/m² that passed our other checks, our DFT code's and VASP's sizes differed by over a quarter at 17 of 48 sites of Ni and 12 of 44 of Ir, against 4% of all others."], "caution": "Some of these results are doubtful; see the notes after them.", "structure": {"cell": {"a": 6.667, "c": 3.697}, "sites": [["Ni", "1a", 0, 0, 0], ["Ga", "2d", "1/3", "2/3", 0.5], ["Al", "3f", 0.3689, 0, 0], ["Al", "3g", 0.7567, 0, 0.5]], "relaxed_in": "r²SCAN", "starting_structure": "a calculated one from the Alexandria database"}, "values": {"sites": {"Ni": {"Vzz_1e21_V_per_m2": 1.14, "asymmetry": 0.0, "isotope": "61Ni", "quadrupole_coupling_size_MHz": 4.45, "highest_NQR_line_MHz": 2.23}, "Ga": {"Vzz_1e21_V_per_m2": 5.63, "asymmetry": 0.0, "isotope": "69Ga", "quadrupole_coupling_size_MHz": 23.3, "highest_NQR_line_MHz": 11.6}, "Al1": {"Vzz_1e21_V_per_m2": -2.39, "asymmetry": 0.4, "Vzz_axis": "at right angles to c (towards a neighbouring Ni)", "isotope": "27Al", "quadrupole_coupling_size_MHz": 8.46, "highest_NQR_line_MHz": 2.46}, "Al2": {"Vzz_1e21_V_per_m2": -0.6, "asymmetry": 0.04, "Vzz_axis": "along c", "isotope": "27Al", "quadrupole_coupling_size_MHz": 2.13, "highest_NQR_line_MHz": 0.64}}}, "ground_state": {"method": "r²SCAN", "program": "our DFT code", "energy_above_hull_meV_per_atom": 34, "magnetic_order": "none"}, "notes_on_the_results": {"notes": ["By Löwdin's projections, Al1's p orbital along the axis of Vzz holds 0.72 electrons, and the two across it 0.58 each on average; Al2's p orbital along the axis of Vzz holds 0.76 electrons, and the two across it 0.68 each on average. These counts move charge from anions to cations, so they compare only between sites with like neighbours, and to about 0.03 electron. In our tests an imbalance of under 0.2 electron followed the gradient poorly.", "At Ni and Ga, a coarser mesh of k-points may change the gradient by up to a quarter, or by 0.04 × 10²¹ V/m² where it is small."]}, "run_times": {"this_property": ["Our DFT code, r²SCAN single point with electric field gradients (9 atoms, 3,168 k-points): 13 s on 16 vCPUs (AMD EPYC).", "Our DFT code, r²SCAN single point with electric field gradients (9 atoms, 1,700 k-points): 20 s on 4 vCPUs (AMD EPYC).", "Our DFT code, r²SCAN single point (9 atoms, 896 k-points): 12 s on 4 vCPUs (AMD EPYC).", "Together these used 5.6 vCPU-minutes."]}}